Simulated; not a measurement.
{"formula": "CuCoGeS4", "space_group": "Imma", "property": "spin–orbit splittings at the band edges", "method": {"name": "r²SCAN with spin–orbit coupling", "program": "dft", "known_error": "In our tests on 11 semiconductors with no atom heavier than tellurium, r²SCAN's split-off energies were typically 5% under the measured ones (in Carrier and Wei, arXiv:cond-mat/0403409), while its gaps are usually too narrow, and its spin splittings have had only one test against measurement (Sakano et al., arXiv:1205.3005)."}, "notes": ["The bands, and so the gap, were made self-consistent with spin–orbit coupling, with no atom moved.", "The crystal has an inversion, which with time reversal keeps every level twofold, so no band's spins are split.", "The remaining notes are on the crystal's structure and ground state.", "r²SCAN puts Cu's and Ag's filled d levels too high, so such a compound's gap is typically 0.6 to 1.1 eV too narrow, and can close."], "structure": {"cell": {"a": 6.868, "b": 6.904, "c": 9.647}, "sites": [["Cu", "4e", 0, 0.25, 0.6311], ["Co", "4c", 0.25, 0.25, 0.25], ["Ge", "4a", 0, 0, 0], ["S", "8h", 0, 0.0291, 0.2451], ["S", "8i", 0.2424, 0.25, 0.0147]], "relaxed_in": "r²SCAN", "starting_structure": "a calculated one from the Alexandria database"}, "values": {"r²SCAN_gap_without_the_coupling_eV": 0.5, "r²SCAN_gap_with_the_coupling_eV": 0.5, "valence_top_at": "Γ", "conduction_bottom_at": "Γ", "valence_spin_splitting_meV": 0, "valence_spin_splitting_coefficient_α_eV_Å": 0, "conduction_spin_splitting_meV": 0, "conduction_spin_splitting_coefficient_α_eV_Å": 0}, "ground_state": {"method": "r²SCAN", "program": "dft", "energy_above_hull_meV_per_atom": 0, "magnetic_order": "none"}, "notes_on_the_results": {"notes": ["Without the coupling, neither edge is a threefold level that lies clear of the other bands, so no split-off energy is given."]}, "run_times": {"this_property": ["r²SCAN+SOC single point with band energies (14 atoms, 4×4×4 k-mesh, with a search for the band edges over many further k-points): 25 s on 16 vCPUs (AMD EPYC)."]}}